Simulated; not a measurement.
{"formula": "PbCrO4", "space_group": "P2_1/c", "property": "relaxed structure and ground state", "method": {"name": "LAK", "program": "VASP 6.6.1", "in_general": "The crystal is relaxed with density functional theory in VASP, a plane-wave PAW code, using LAK, a meta-GGA functional, with spin. DFT starts from a learned potential's guess (PET-MAD or PET-OMat) where that lies near the starting structure, and from the starting structure too where the guess goes far. A few collinear magnetic orders are tried wherever a moment survives, and the relaxation keeps the starting symmetry unless such an order lowers it. All this is at 0 K, for perfectly ordered crystals, without zero-point energy, spin–orbit coupling, a Hubbard U or long-range dispersion forces. VASP gives the energies, forces and stresses, and our own optimiser moves the atoms and the cell, with the stress corrected for the finite cutoff.", "caveats": ["Spin–orbit coupling, which is left out, may narrow this gap. In our tests on 186 insulators with lead, pooled over methods from PBE and r²SCAN to hybrids and G₀W₀, it took 0.3 eV off the gap in the median, and up to 1.4."]}, "structure": {"cell": {"a": 6.919, "b": 7.499, "c": 8.881, "beta": 127.79}, "sites": [["Pb", "4e", 0.1779, 0.1418, 0.2806], ["Cr", "4e", 0.3242, 0.6596, 0.2041], ["O", "4e", 0.1466, 0.6624, 0.6302], ["O", "4e", 0.1977, 0.5025, 0.2473], ["O", "4e", 0.351, 0.5978, 0.0377], ["O", "4e", 0.3965, 0.2057, 0.1079]], "relaxed_in": "LAK", "starting_structure": "a measured one from the Crystallography Open Database", "before_relaxation": {"space_group": "P2_1/c", "cell": {"a": 6.799, "b": 7.438, "c": 8.727, "beta": 127.11}, "sites": [["Pb", "4e", 0.1756, 0.1455, 0.2787], ["Cr", "4e", 0.3192, 0.6636, 0.2011], ["O", "4e", 0.1355, 0.6575, 0.6245], ["O", "4e", 0.1964, 0.5042, 0.2538], ["O", "4e", 0.3437, 0.5999, 0.0295], ["O", "4e", 0.396, 0.2141, 0.1141]]}}, "values": {"volume_Å3_per_atom": 15.17, "density_g_per_cm3": 5.9, "formation_energy_eV_per_atom": -1.827, "band_gap_eV": 2.34, "least_direct_gap_eV": 2.42, "magnetic_order": "none"}, "measured": ["Measured at an unlisted temperature: a = 6.799 Å, b = 7.438 Å, c = 8.727 Å and β = 127.11° (Effenberger and Pertlik, Zeitschrift für Kristallographie, 1986; COD 9015975). The relaxed volume is 3.5% larger. In the measured cell, the relaxed fractional coordinates put every atom within 0.09 Å of its measured place."], "notes_on_the_results": {"notes": ["Relaxed PbCrO₄: space group P2_1/c, 24 atoms in the primitive cell, 15.17 Å³ per atom, 5.90 g/cm³", "Neighbours: Pb has 8 O at 2.55 to 2.89 Å [1 more O at 3.16 Å]. Cr has 4 O (1 at 1.64, 2 at 1.65 and 1 at 1.66 Å) [CrO₄ tetrahedron, angles 105 to 112°]. O1 has 1 Cr at 1.65 Å and 2 Pb at 2.58 and 2.89 Å. O2 has 1 Cr at 1.65 Å and 2 Pb at 2.67 and 2.73 Å. O3 has 1 Cr at 1.66 Å and 2 Pb at 2.55 and 2.62 Å. O4 has 1 Cr at 1.64 Å and 2 Pb at 2.58 and 2.78 Å. The shortest Pb–Cr distance is 3.37 Å.", "Formation energy: −1.827 eV per atom, from fcc Pb (space group Fm-3m), antiferromagnetic bcc Cr (space group Im-3m) and O₂ molecules.", "Magnetism: no moments survive from a start with parallel spins.", "Band gap (LAK): 2.34 eV, indirect, from a point near k = (0.44, 0, −0.33) to the zone-boundary point k = (0.5, 0, 0). The least direct gap is 2.42 eV, at a point near k = (0.49, 0.03, −0.19). Spin–orbit coupling, which is left out, may narrow this gap. In our tests on 186 insulators with lead, pooled over methods from PBE and r²SCAN to hybrids and G₀W₀, it took 0.3 eV off the gap in the median, and up to 1.4. Here k is in the reciprocal axes of the conventional cell."]}, "run_times": {"this_calculation": ["The learned potential PET-OMat, first guess at the structure, which DFT may not use (24 atoms): 9 s on 4 vCPUs (AMD EPYC).", "VASP, LAK single point (24 atoms, 16 k-points, spin-polarised, light settings): 12 min on 4 vCPUs (Intel Xeon).", "The learned potential PET-OMat, finite-difference Hessian to precondition DFT's relaxation, 2 runs (24 atoms): 11 s each on 4 vCPUs (Intel Xeon).", "VASP, LAK relaxation, 2 runs (24 atoms): 8.4 min (60 k-points, 3 steps) and 25 min (16 k-points, 10 steps) on 16 vCPUs.", "VASP, LAK single point with band energies (24 atoms, 36 k-points, bands at 119 k-points): 32 min on 16 vCPUs (AMD EPYC).", "Together these used 18 vCPU-hours."]}}